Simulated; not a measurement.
{"material": "amorphous Ta₀.₆Dy₀.₄O₂.₁ on 4H-SiC", "family": "amorphous insulators on GaN and silicon carbide", "design": {"channel": "4H-SiC", "host": "Ta", "guest": "Dy", "share": 0.4, "nitrogen": 0}, "what": "one cell of amorphous Ta₀.₆Dy₀.₄O₂.₁", "formula": "Dy12Ta18O63", "method": "Quenched from the melt with the learned potential PET-MAD, which also gave the vibrations, and relaxed with its cell in r²SCAN (our DFT code). The gap with vibrations is from one snapshot, so its difference from the gap at rest is noisy. A gap is at Γ. It passes over one filled level for every 20 anions, and up to as many empty ones that are spread over fewer than ten atoms. The optical permittivity is from r²SCAN in VASP.", "check_against_measurements": {"summary": "Barriers for holes were compared with 18 photoemission values from three groups, mostly of simple oxides on GaN. A change of insulator within one group's values was 0.63 eV off, against 1.03 eV for predicting no change, but among the metal oxides alone it was hardly better than predicting no change. Barriers for electrons failed the same check (1.6 eV off, no better than no change), and oxynitrides, the interface's own dipole and the other properties are unchecked.", "properties": {"barrier for holes": {"bar": "missed, with an error in a change of 0.63 eV, where 0.5 was allowed and predicting no change gives 1.03", "least_change_taken_as_resolved": "0.65 eV"}}, "failed": {"barrier for electrons": "an error in a change of 1.63 eV, against a bar of 0.50 and 1.60 for predicting no change"}}, "known_limit": "Against 12 measured cases on GaN and SiC, ten of this method's conduction edges were within about 0.8 eV, as often high as low. MgO's was about 3 eV too low, and that of an oxide of Al and Ti 1.5 eV too high. So a change in the barrier for electrons between insulators was no better than predicting none. Where our DFT code holds a lanthanide's 4f shell in the core, it uses pslibrary's PAW files with an added f projector. That projector was set by agreement with VASP, so a repeat in VASP isn't wholly independent.", "caveats": ["The learned potential treated Dy as Y. DFT has Dy with its 4f shell in the core, so the edges leave out any 4f levels.", "By our own rule, a cell is partly crystallised if its cations' strongest Bragg peak is over half a perfect crystal's. Glassy ones have 0.15 to 0.4 of it, and some lie between.", "The hybrid's gaps of these glasses can miss those of real films by about 2 eV either way. Silica's is 9.9 eV against a measured 8.9 (Afanas'ev and Stesmans, 2000), and MgO's barriers on GaN are 2.3 eV for holes and 0.1 for electrons, against a measured 1.2 and 2.8 (Supardan and colleagues, 2019)."], "quench_ps": 13.8, "partly_crystallised": false, "density_g_cm3": 7.314, "optical_permittivity_zz": 3.472, "gap_ev": {"r2scan": 4.129, "hse06": 5.221, "dielectric_dependent_pbe0": 6.349, "dielectric_dependent_pbe0_with_vibrations": 6.189}, "cations": {"Dy": {"anions_around": 6.667, "median_bond_angstrom": 2.317}, "Ta": {"anions_around": 5.444, "median_bond_angstrom": 1.927}}, "largest_force_left_ev_angstrom": 0.036, "structure_from_learned_potential": {"lattice_angstrom": [[11.203, 0.0, 0.0], [0.0, 11.203, 0.0], [0.0, 0.0, 11.203]], "sites_fractional": [["Dy", 0.7201, 0.9174, 0.4853], ["O", 0.9955, 0.5357, 0.7849], ["Ta", 0.5372, 0.2156, 0.4322], ["Dy", 0.2178, 0.9065, 0.7171], ["O", 0.8849, 0.0498, 0.1327], ["Dy", 0.2641, 0.216, 0.2157], ["Ta", 0.2035, 0.9466, 0.0296], ["Ta", 0.7406, 0.3835, 0.5352], ["O", 0.884, 0.3946, 0.6222], ["Dy", 0.2401, 0.2258, 0.6084], ["O", 0.8406, 0.2775, 0.3635], ["O", 0.4688, 0.6048, 0.036], ["Ta", 0.0771, 0.4773, 0.6213], ["O", 0.1266, 0.842, 0.5415], ["O", 0.2166, 0.8072, 0.9001], ["O", 0.6967, 0.4057, 0.8581], ["O", 0.0764, 0.869, 0.0858], ["Ta", 0.0289, 0.2775, 0.3774], ["O", 0.0329, 0.3357, 0.9726], ["O", 0.2915, 0.0217, 0.8772], ["Ta", 0.3987, 0.1484, 0.9162], ["O", 0.1963, 0.4575, 0.1321], ["Dy", 0.9316, 0.8705, 0.2125], ["O", 0.2333, 0.6362, 0.4454], ["O", 0.4576, 0.407, 0.9086], ["O", 0.6346, 0.4408, 0.1089], ["O", 0.2697, 0.0323, 0.1623], ["O", 0.617, 0.3529, 0.3823], ["Ta", 0.5887, 0.4923, 0.9629], ["Ta", 0.7834, 0.1258, 0.2654], ["O", 0.8893, 0.9399, 0.5846], ["Dy", 0.2366, 0.3911, 0.9212], ["O", 0.432, 0.2535, 0.5581], ["Ta", 0.847, 0.6553, 0.4852], ["O", 0.0954, 0.0905, 0.0013], ["O", 0.035, 0.6294, 0.0033], ["Ta", 0.1765, 0.7835, 0.389], ["Ta", 0.6898, 0.785, 0.0053], ["O", 0.8597, 0.1863, 0.9144], ["Ta", 0.3308, 0.5993, 0.5896], ["O", 0.9451, 0.4845, 0.2065], ["O", 0.3182, 0.2494, 0.0284], ["O", 0.0892, 0.6992, 0.2589], ["O", 0.18, 0.6079, 0.6934], ["O", 0.0721, 0.9268, 0.3498], ["O", 0.6654, 0.1062, 0.4157], ["O", 0.4697, 0.6726, 0.5125], ["O", 0.243, 0.4377, 0.5747], ["O", 0.0919, 0.3364, 0.7159], ["O", 0.7476, 0.7217, 0.5947], ["Ta", 0.0742, 0.5652, 0.1511], ["Dy", 0.6832, 0.1042, 0.9855], ["O", 0.1241, 0.0576, 0.6315], ["O", 0.6609, 0.2515, 0.5961], ["Ta", 0.0224, 0.99, 0.5111], ["O", 0.2551, 0.5896, 0.9116], ["O", 0.4847, 0.0635, 0.0326], ["O", 0.052, 0.2365, 0.2103], ["O", 0.3335, 0.7666, 0.6456], ["O", 0.4358, 0.167, 0.3091], ["O", 0.0422, 0.4227, 0.454], ["O", 0.8558, 0.0018, 0.3525], ["Dy", 0.5232, 0.3399, 0.7256], ["O", 0.6657, 0.6448, 0.9001], ["O", 0.5766, 0.822, 0.1149], ["O", 0.3229, 0.8513, 0.362], ["O", 0.7177, 0.9261, 0.9264], ["O", 0.0378, 0.7994, 0.7725], ["O", 0.3381, 0.8335, 0.0846], ["O", 0.327, 0.2565, 0.7864], ["O", 0.6514, 0.4868, 0.6229], ["O", 0.9897, 0.1576, 0.4832], ["Dy", 0.4642, 0.9554, 0.207], ["Ta", 0.3689, 0.7152, 0.9629], ["O", 0.4709, 0.7687, 0.8499], ["O", 0.781, 0.5178, 0.4142], ["O", 0.4376, 0.5315, 0.7014], ["Ta", 0.4389, 0.8618, 0.5188], ["O", 0.9928, 0.6236, 0.5505], ["Ta", 0.0955, 0.6679, 0.8419], ["Dy", 0.7666, 0.4196, 0.2392], ["O", 0.5434, 0.904, 0.3886], ["Dy", 0.8942, 0.364, 0.8227], ["O", 0.5731, 0.8706, 0.6198], ["O", 0.5522, 0.1777, 0.8454], ["O", 0.3551, 0.9921, 0.5787], ["O", 0.8195, 0.7543, 0.0989], ["Dy", 0.5814, 0.6813, 0.6967], ["O", 0.8421, 0.7737, 0.3732], ["O", 0.1943, 0.2391, 0.4013], ["O", 0.8088, 0.2524, 0.1378], ["Ta", 0.9706, 0.1918, 0.0446], ["O", 0.6508, 0.0685, 0.1866]]}, "structure_after_r2scan": {"lattice_angstrom": [[11.278, -0.165, 0.146], [-0.165, 11.335, -0.236], [0.146, -0.236, 11.048]], "sites_fractional": [["Dy", 0.7205, 0.9052, 0.4814], ["O", 0.0021, 0.5327, 0.7885], ["Ta", 0.5399, 0.2067, 0.4408], ["Dy", 0.2238, 0.9092, 0.717], ["O", 0.9015, 0.0525, 0.1398], ["Dy", 0.2723, 0.2131, 0.2261], ["Ta", 0.2064, 0.9477, 0.0284], ["Ta", 0.7364, 0.3842, 0.5429], ["O", 0.8764, 0.3957, 0.6282], ["Dy", 0.2323, 0.2315, 0.6141], ["O", 0.843, 0.2645, 0.3596], ["O", 0.4719, 0.6134, 0.0353], ["Ta", 0.0733, 0.4782, 0.6196], ["O", 0.1289, 0.8419, 0.5465], ["O", 0.2293, 0.8102, 0.8961], ["O", 0.7138, 0.4035, 0.879], ["O", 0.0775, 0.8686, 0.0794], ["Ta", 0.0261, 0.2672, 0.3773], ["O", 0.0431, 0.3328, 0.974], ["O", 0.2967, 0.0264, 0.8773], ["Ta", 0.3979, 0.1575, 0.9207], ["O", 0.1988, 0.4711, 0.1332], ["Dy", 0.9298, 0.8626, 0.2065], ["O", 0.2299, 0.638, 0.4402], ["O", 0.4691, 0.4159, 0.9131], ["O", 0.6402, 0.4723, 0.1225], ["O", 0.2658, 0.0347, 0.1676], ["O", 0.62, 0.3414, 0.3857], ["Ta", 0.6029, 0.5018, 0.9676], ["Ta", 0.7824, 0.115, 0.2628], ["O", 0.8872, 0.9336, 0.5831], ["Dy", 0.2484, 0.4021, 0.9398], ["O", 0.4254, 0.2537, 0.5615], ["Ta", 0.8491, 0.6499, 0.4835], ["O", 0.0998, 0.0858, 0.996], ["O", 0.0336, 0.6305, 0.0064], ["Ta", 0.1751, 0.7822, 0.3894], ["Ta", 0.6763, 0.801, 0.9859], ["O", 0.8714, 0.179, 0.9089], ["Ta", 0.3275, 0.5985, 0.5825], ["O", 0.9387, 0.4829, 0.2051], ["O", 0.3225, 0.2609, 0.0402], ["O", 0.084, 0.7009, 0.2571], ["O", 0.1791, 0.6112, 0.6902], ["O", 0.0671, 0.9205, 0.3558], ["O", 0.663, 0.0977, 0.4196], ["O", 0.468, 0.6674, 0.503], ["O", 0.2375, 0.4396, 0.5672], ["O", 0.0802, 0.3327, 0.7009], ["O", 0.7443, 0.7181, 0.5904], ["Ta", 0.0696, 0.5643, 0.1513], ["Dy", 0.6802, 0.1202, 0.9797], ["O", 0.1277, 0.0594, 0.6392], ["O", 0.6517, 0.2524, 0.5989], ["Ta", 0.0262, 0.986, 0.5195], ["O", 0.2599, 0.5981, 0.9138], ["O", 0.4797, 0.0798, 0.0373], ["O", 0.0609, 0.2398, 0.2082], ["O", 0.3366, 0.7645, 0.6461], ["O", 0.4388, 0.1576, 0.3144], ["O", 0.0363, 0.4159, 0.4509], ["O", 0.8353, 0.9815, 0.3375], ["Dy", 0.5115, 0.3441, 0.726], ["O", 0.6664, 0.6463, 0.8879], ["O", 0.5637, 0.8335, 0.1012], ["O", 0.3209, 0.8515, 0.3599], ["O", 0.7066, 0.9428, 0.9143], ["O", 0.044, 0.7986, 0.7834], ["O", 0.3338, 0.8395, 0.0899], ["O", 0.3228, 0.2661, 0.7952], ["O", 0.6464, 0.4858, 0.635], ["O", 0.9841, 0.1408, 0.4758], ["Dy", 0.4613, 0.9613, 0.2095], ["Ta", 0.3774, 0.7213, 0.9679], ["O", 0.4864, 0.7761, 0.856], ["O", 0.7815, 0.5069, 0.4194], ["O", 0.4284, 0.532, 0.6943], ["Ta", 0.4411, 0.8541, 0.5147], ["O", 0.99, 0.6192, 0.5532], ["Ta", 0.1023, 0.6707, 0.8461], ["Dy", 0.765, 0.4062, 0.2379], ["O", 0.5453, 0.894, 0.382], ["Dy", 0.9055, 0.359, 0.8276], ["O", 0.5722, 0.8642, 0.6162], ["O", 0.5475, 0.1868, 0.8433], ["O", 0.3623, 0.9847, 0.5798], ["O", 0.8042, 0.7787, 0.0788], ["Dy", 0.5752, 0.6795, 0.6926], ["O", 0.8467, 0.7584, 0.3663], ["O", 0.1887, 0.2337, 0.4091], ["O", 0.8038, 0.2425, 0.129], ["Ta", 0.9774, 0.1863, 0.0403], ["O", 0.6502, 0.0675, 0.1783]]}, "run_times": ["r²SCAN and HSE06 on the channel's crystal in our DFT code (8 atoms): 8 s on 16 vCPUs (Intel Xeon).", "melt, quench and vibrations of the glass with PET-MAD, 6 runs (93 atoms): 1,343 to 2,155 s each on 4 vCPUs (AMD EPYC).", "r²SCAN relaxation of the glass in our DFT code, 6 runs (93 atoms): 147 to 464 s each on 16 vCPUs (AMD EPYC, Intel Xeon).", "levels of the glass in our DFT code, once with HSE06 and twice with dielectric-dependent PBE0, 6 runs (93 atoms): 203 to 456 s each on 16 vCPUs (AMD EPYC, Intel Xeon).", "melt and quench of the insulator on the channel with PET-MAD, 10 runs (273 atoms): 717 to 4,980 s each on 16 vCPUs (AMD EPYC, Intel Xeon).", "r²SCAN relaxation of the stack in our DFT code, 10 runs (369 atoms): 202 to 320 s each on 16 vCPUs (AMD EPYC)."]}